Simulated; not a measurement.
{"formula": "Cu3AmTe3", "space_group": "R-3", "property": "plasma frequency and Fermi velocity", "method": {"name": "r²SCAN", "program": "The DFT code and BoltzTraP2 26.3.1", "known_error": "In our tests on 28 metals, its plasma frequencies missed the measured ones by 13% in the median and were mostly too high, most of all in the magnets Fe and FeSn, at 1.7 and 2.6 times the measured."}, "notes": ["BoltzTraP2 interpolated the bands from 904 irreducible k-points. The sums over the Fermi surface are at 300 K, without spin–orbit coupling. The plasma frequency is Drude's, unscreened. All electrons are taken to have one mean free path λ, which isn't calculated. Correlations that make electrons heavier are left out.", "In reality an actinide's 5f bands are much changed by spin–orbit coupling and by correlation, which are left out, so these figures are only a rough guide wherever those bands reach the Fermi level.", "These are the figures of the magnetic order that is given, and can change much with that order.", "The remaining notes are on the crystal's structure and ground state.", "Nearly all the compounds of Am from which the hull is built are copies of like elements' compounds, so a missing competing phase is likelier than usual.", "A partly filled 5f shell has several states in r²SCAN, and a calculation can end in one that is up to 0.1 eV per atom above the lowest, with another gap and another ranking of the magnetic orders. In our tests, r²SCAN's volumes for metals with moments on americium ran from 4 to 15% too large. In our tests against measurement, r²SCAN bound trivalent americium too weakly, by about 0.8 eV for each Am atom, and tetravalent by 0.4. So it can make americium divalent where it really isn't.", "The ground state's moments on americium are the spins alone, without the orbital moments that spin–orbit coupling brings. In trivalent americium, the usual kind, the orbital moment cancels the spin, so americium may really have no moment.", "DFT can miss strong correlation in the 5f bands of americium, so the real states at the Fermi level may be quite different.", "r²SCAN can give a metal moments that are too large, or that the real one lacks, and can choose the wrong order."], "values": {"plasma_frequency_eV": 1.95, "rms_fermi_velocity_1e5_m_per_s": 2.68, "resistivity_times_mean_free_path_1e-16_ohm_m2": 37.8, "lowest_plasma_frequency_eV": 1.82, "highest_plasma_frequency_eV": 2.18, "resistivity_times_mean_free_path_along_best_axis_1e-16_ohm_m2": 31.8, "resistivity_times_mean_free_path_along_worst_axis_1e-16_ohm_m2": 41.7, "spin_polarisation_of_current_percent": 50}, "structure": {"cell": {"a": 7.428, "c": 21.727}, "sites": [["Cu", "18f", 0.008, 0.357, 0.1264], ["Am", "6c", 0, 0, 0.3342], ["Te", "18f", 0.0031, 0.3212, 0.9138]], "relaxed_in": "r²SCAN", "starting_structure": "a guess, made by putting other elements into another crystal's structure, with its cell estimated from like compounds, by learned potentials and a fit to DFT's volumes"}, "ground_state": {"method": "r²SCAN", "program": "dft", "energy_above_hull_meV_per_atom": 29, "magnetic_order": "ferromagnetic"}, "notes_on_the_results": {"notes": ["The plasma frequency is 1.82 eV in the ab plane and 2.18 along c, with a root mean square of 1.95.", "The resistivity times λ is 41.7 × 10⁻¹⁶ Ω m² in the ab plane and 31.8 along c, with a harmonic mean of 37.8.", "The mean plasma frequency is 1.69 eV for the majority spin and 0.97 eV for the minority spin, which add in squares. In these sums the two spins have 0.40 and 0.10 states per eV and atom, with root-mean-square velocities of 2.59 and 3.01 × 10⁵ m/s. With one relaxation time, the current's spin polarisation is 50%, in favour of the majority spin."]}, "run_times": {"this_property": ["r²SCAN single point with band energies, 9 runs (14 atoms, 392 k-points, spin-polarised): from 56 s (bands at 43 k-points) to 6.3 min (bands at 320 k-points) on 16 vCPUs, summing to 31 min.", "BoltzTraP2, band interpolation and Boltzmann transport, 4 runs (14 atoms, 13 bands): from 3 s (114 irreducible k-points) to 6 s (904 irreducible k-points) on 4 vCPUs (AMD EPYC), summing to 17 s.", "Together these used 8.3 vCPU-hours."]}}